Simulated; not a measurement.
{"formula": "Mn2O(PO4)", "space_group": "Pnma", "property": "refractive index and optical absorption", "method": {"name": "r²SCAN+U by independent particles, moved to HSE06's gap, without excitons, local fields, phonons or spin–orbit coupling", "program": "dft", "known_error": "We have no test on magnets, and in our tests on 54 other crystals with direct gaps over 1.2 eV, it missed the refractive index measured below the gap by 3% on average."}, "notes": ["In a magnet one shift for all transitions is crude, and those within an ion's own shell, which colour many such crystals, are missing.", "The onsets share the error of HSE06's gap. In our tests on 44 magnetic insulators of 3d metals, HSE06 missed the measured gap, mostly an edge of absorption, by 0.7 eV on average, and was usually too wide.", "The remaining notes are on the crystal's structure and ground state.", "In our tests on oxides, the gap in r²SCAN with a U missed measured ones by 0.5 eV on average, and was about as often too wide as too narrow.", "r²SCAN+U can choose the wrong magnetic order, or give one to a crystal that really has none."], "structure": {"cell": {"a": 8.109, "b": 6.143, "c": 7.717}, "sites": [["Mn", "4a", 0, 0, 0], ["Mn", "4c", 0.1496, 0.25, 0.3796], ["P", "4c", 0.3184, 0.25, 0.8312], ["O", "4c", 0.048, 0.25, 0.1376], ["O", "4c", 0.3628, 0.25, 0.6358], ["O", "4c", 0.4733, 0.25, 0.9387], ["O", "8d", 0.2145, 0.0428, 0.865]], "relaxed_in": "r²SCAN+U (U = 1.7 eV on Mn)", "starting_structure": "a calculated one from the Materials Project"}, "values": {"refractive_index_at_long_wavelengths": 1.92, "electronic_permittivity": 3.69, "refractive_index_at_589_nm": 2.07, "refractive_index_at_589_nm_by_polarisation": {"along a": 1.89, "along b": 2.19, "along c": 2.12}, "birefringence_at_long_wavelengths": 0.202, "birefringence_at_589_nm": 0.297, "abbe_number": null, "onset_of_direct_absorption_at_1_per_μm_eV": 2.55, "onset_above_band_gap_eV": 0.01, "onset_of_direct_absorption_at_10_per_μm_eV": 2.84, "direct_absorption_at_589_nm_per_μm": 0, "efficiency_of_an_ideal_solar_cell_0.5_μm_thick_by_direct_absorption_percent": 11.1}, "ground_state": {"method": "r²SCAN+U", "program": "dft", "energy_above_hull_meV_per_atom": 4, "magnetic_order": "antiferromagnetic"}, "notes_on_the_results": {"notes": ["Every transition is moved up by 1.23 eV, which makes the least direct gap 2.55 eV, as in HSE06. That is also its band gap, to within 0.02 eV.", "The transition across r²SCAN+U's least direct gap is weak: its Kane energy 2|p|²/m is 0.09 eV, as a mean over polarisations (0.28 along a, 0.00 along b and 0.00 along c). No transition at that point up to 3.0 eV higher has a mean Kane energy of 1 eV.", "Some polarisation reaches 1 per μm at 2.55 eV, and at 2.69 eV all of them do, a spread of 0.15 eV. By axis, it is first reached at 2.55 eV along a, 2.69 eV along b and 2.65 eV along c.", "Up to 10 eV, the mean ε₂, smoothed by 0.1 eV, has peaks of 4.5 at 3.0 eV, 1.1 at 4.6 eV and 2.7 at 8.7 eV.", "The mean index rises by 0.2973 from 656 to 486 nm, for an Abbe number of 3.6, which doesn't count, since the crystal absorbs at or near those wavelengths.", "Sunlight (AM1.5G) offers 5.7 mA/cm² above the band gap of 2.54 eV, of which a film 500 nm thick on a mirror, with no reflection at its front, absorbs 5.4. With only the radiative loss of a perfect absorber with that gap, a film's efficiency would be 11.1%."]}, "run_times": {"this_property": ["HSE06 single point with band energies (64 atoms, 8 k-points, bands at 4 k-points, spin-polarised): 1.9 min on 32 vCPUs (AMD EPYC).", "r²SCAN+U single point with independent-particle optics (64 atoms, 60 k-points, 30-point k-mesh for the optics, 513 bands, k·p interpolation between the k-points, spin-polarised): 6.0 min on 16 vCPUs (AMD EPYC).", "r²SCAN+U single point with independent-particle optics (64 atoms, 60 k-points, 1 k-point for the optics, 159 empty bands, spin-polarised): 6.9 min on 16 vCPUs (AMD EPYC).", "Together these used 4.5 vCPU-hours."]}}